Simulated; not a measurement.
{"material": "Pmmn CuTe(001) on Pm-3m BaNbO₃(100)", "family": "joints between two conductors", "design": {"substrate": "BaNbO3", "film": "CuTe", "fit": 1}, "method": "One abrupt interface between two stoichiometric slabs in vacuum, at 0 K, with the film strained to the substrate. Indices are on the axes of each space group's standard setting. Each crystal was relaxed beforehand in r²SCAN+rVV10 in VASP. The learned potential PET-MAD ranked its faces and endings, and with D3 chose the arrangement, and but for magnetic metals and some other magnets set the film's thinning and inner displacements and each slab's far face, which DFT holds as they are. r²SCAN+rVV10 in our DFT code (PAW, 480 eV, dipole correction) relaxed up to 6 Å on each side of the interface, and the same atoms of each slab alone, for up to three pairs of endings. The values are those of the pair with the highest work of separation less the cost of its two cuts, which is the potential's less what the bare slabs gain in DFT.", "check_against_measurements": {"summary": "The works were compared with published values for 30 pairs. The 6 pairs of solid elements, whose values rest on estimated surface energies, were 0.27 J/m² off (root mean square), but the 24 of a metal on a carbide, nitride or boride, mostly measured as liquid drops and then raised by 28% (the median by which the solid metals' calculated surface energies exceed their liquids' measured surface tensions), were 1.3 J/m² too high on average, and their differences hardly beat predicting none (1.15 against 1.26 J/m²). The work functions of 41 faces, nearly all of elements, were 0.31 eV off, and 0.11 eV too low on average. Works between other compounds, and the distance, are unchecked. About a fifth of the library was added after this comparison: most of its magnets, ordered alloys and semimetals, every crystal of over 24 atoms, and those with Pr, Nd or a noble gas.", "properties": {"work of separation": {"bar": "missed, with an error in a change of 1.18 J/m², against a bar of 0.45 and 1.44 for predicting no change", "least_change_taken_as_resolved": "1.45 J/m²"}, "contact potential": {"bar": "missed, with an error in a change of 0.41 eV, against a bar of 0.30 and 0.82 for predicting no change", "least_change_taken_as_resolved": "0.45 eV"}}}, "warnings": ["BaNbO₃ is taken to have no magnetic order, and so has no spin here, whether or not r²SCAN would give it a moment.", "Nothing tests how far the two crystals would react in time, or whether this interface could be grown. Other faces, endings or oxygen contents can give very different values."], "substrate": {"formula": "BaNbO3", "space_group": "Pm-3m", "lattice_lengths_A": [4.087, 4.087, 4.087], "face": "(100)", "cells_in_the_ending": 1, "outer_planes_before_relaxing": "BaO, NbO₂ at 2.0 Å", "on_the_relaxed_bare_face": "each element's outermost atom lies at a depth of 0.0 Å for O, 0.0 Å for Ba and 2.0 Å for Nb", "bare_work_function_eV": 2.2}, "film": {"formula": "CuTe", "space_group": "Pmmn", "lattice_lengths_A": [3.195, 3.984, 7.101], "face": "(001)", "cells_in_the_ending": 1, "outer_planes_before_relaxing": "Te, Cu at 1.7 Å, Cu at 2.2 Å", "on_the_relaxed_bare_face": "each element's outermost atom lies at a depth of 0.0 Å for Te and 1.6 Å for Cu", "note": "The lattice lengths are the unstrained crystal's, and the bare levels the strained film's.", "bare_work_function_eV": 4.86}, "fit": "5 cells of CuTe(001) on 4 of BaNbO₃(100), with [010] along [010], in 66.8 Å² and 100 atoms; the film is strained by +2.6% and +2.3% in the plane and −3.1% along its normal", "values": {"work_of_separation_J_per_m2": 1.27, "shortest_distance_across_A": 3.15, "contact_potential_eV": 2.67}, "standard_errors": {}, "definitions": {"work_of_separation_J_per_m2": "The energy to part the interface into two relaxed slabs, with the film still strained.", "shortest_distance_across_A": "The shortest distance between an atom of the substrate and one of the film.", "contact_potential_eV": "The film's work function less the substrate's, on the bare faces that join."}, "search": ["the learned potential PET-MAD, with D3's dispersion, relaxed 32 placings of 2 pairs of endings, and has a work of separation of 1.37 J/m² for this one", "BaNbO₃ ends, before relaxing and in one cell of its face, in BaO, NbO₂ at 2.0 Å", "CuTe ends, before relaxing and in one cell of its face, in Te, Cu at 1.7 Å, Cu at 2.2 Å"], "other_endings": ["in the same DFT with BaNbO₃ ending in NbO₂, BaO at 2.0 Å, which ranks 0.19 J/m² behind: contact potential +2.37 eV and work of separation 1.09 J/m², with a bare work function of 2.50 eV for BaNbO₃ and Te–Nb nearest across (its joined cell's furthest atom, of Te, moved 0.34 Å)"], "bonding": "shortest distance across 3.15 Å (Te–O, the film's atom first); contacts within 1.17 times their covalent radii and 0.7 Å of both atoms' shortest: Te–Ba 12.0 per nm² at 3.56–3.67 Å", "structure": {"cell_A": [[4.087, 0.0, 0.0], [0.0, 16.348, 0.0], [0.0, 0.0, 38.4]], "symbols": "Nb O O Ba O Nb O O Ba O Nb O O Ba O Nb O O Ba O Nb O O Ba O Nb O O Ba O Nb O O Ba O Nb O O Ba O Nb O O Ba O Nb O O Ba O Nb O O Ba O Nb O O Ba O Te Cu Cu Te Te Cu Cu Te Te Cu Cu Te Te Cu Cu Te Te Cu Cu Te Te Cu Cu Te Te Cu Cu Te Te Cu Cu Te Te Cu Cu Te Te Cu Cu Te", "substrate_atoms": 60, "positions_from_the_learned_potential_A": [[2.04, 2.04, 7.42], [0.0, 2.04, 7.36], [2.04, 16.35, 7.35], [4.09, 16.35, 9.32], [2.05, 2.04, 9.36], [2.05, 2.04, 11.42], [0.0, 2.04, 11.42], [2.05, 16.35, 11.42], [0.0, 16.35, 13.49], [2.04, 2.04, 13.45], [2.05, 2.05, 15.55], [0.0, 2.05, 15.48], [2.05, 0.0, 15.49], [0.02, 0.03, 17.89], [2.03, 2.05, 17.44], [2.04, 6.13, 7.42], [0.0, 6.13, 7.36], [2.04, 4.09, 7.35], [4.09, 4.09, 9.32], [2.05, 6.13, 9.36], [2.05, 6.13, 11.42], [0.0, 6.13, 11.42], [2.05, 4.09, 11.42], [0.0, 4.09, 13.49], [2.04, 6.13, 13.45], [2.05, 6.13, 15.55], [0.0, 6.14, 15.48], [2.05, 4.09, 15.48], [0.03, 4.05, 17.88], [2.03, 6.17, 17.44], [2.04, 10.22, 7.42], [0.0, 10.22, 7.36], [2.04, 8.17, 7.35], [4.09, 8.17, 9.32], [2.05, 10.22, 9.36], [2.05, 10.22, 11.42], [0.0, 10.22, 11.42], [2.05, 8.17, 11.42], [0.0, 8.17, 13.49], [2.04, 10.22, 13.45], [2.05, 10.22, 15.55], [0.0, 10.22, 15.48], [2.05, 8.18, 15.47], [0.01, 8.15, 17.75], [2.04, 10.22, 17.44], [2.04, 14.31, 7.42], [0.0, 14.31, 7.36], [2.04, 12.26, 7.35], [4.09, 12.26, 9.32], [2.05, 14.3, 9.36], [2.05, 14.3, 11.42], [0.0, 14.3, 11.42], [2.05, 12.26, 11.42], [4.09, 12.26, 13.48], [2.04, 14.31, 13.45], [2.05, 14.32, 15.55], [0.0, 14.31, 15.48], [2.05, 12.26, 15.47], [4.08, 12.28, 17.76], [2.04, 14.26, 17.44], [0.03, 3.64, 31.05], [2.08, 3.64, 29.42], [0.04, 2.02, 28.93], [2.08, 2.01, 27.31], [0.04, 3.63, 24.34], [2.09, 3.59, 22.73], [0.04, 2.01, 22.24], [2.09, 2.01, 20.55], [0.03, 6.91, 31.05], [2.08, 6.91, 29.42], [0.04, 5.29, 28.93], [2.08, 5.28, 27.31], [0.03, 6.88, 24.3], [2.08, 6.89, 22.71], [0.04, 5.21, 22.24], [2.09, 5.26, 20.58], [0.03, 10.18, 31.05], [2.08, 10.18, 29.42], [0.04, 8.56, 28.93], [2.08, 8.55, 27.31], [0.03, 10.19, 24.3], [2.07, 10.18, 22.71], [0.03, 8.54, 22.25], [2.07, 8.54, 20.59], [0.03, 13.45, 31.05], [2.08, 13.45, 29.42], [0.04, 11.83, 28.93], [2.08, 11.82, 27.31], [0.03, 13.5, 24.3], [2.07, 13.5, 22.72], [0.02, 11.84, 22.25], [2.05, 11.85, 20.59], [0.03, 0.38, 31.05], [2.08, 0.38, 29.42], [0.04, 15.1, 28.93], [2.08, 15.09, 27.31], [0.04, 0.4, 24.34], [2.08, 0.42, 22.73], [0.03, 15.17, 22.24], [2.08, 15.12, 20.58]], "relaxed_positions_A": [[2.04, 2.04, 7.42], [0.0, 2.04, 7.36], [2.04, 16.35, 7.35], [4.09, 16.35, 9.32], [2.05, 2.04, 9.36], [2.05, 2.04, 11.42], [0.0, 2.04, 11.42], [2.05, 16.35, 11.42], [0.0, 16.35, 13.48], [2.05, 2.04, 13.47], [2.05, 2.04, 15.54], [0.0, 2.04, 15.49], [2.05, 0.0, 15.49], [0.02, 0.02, 17.82], [2.04, 2.05, 17.43], [2.04, 6.13, 7.42], [0.0, 6.13, 7.36], [2.04, 4.09, 7.35], [4.09, 4.09, 9.32], [2.05, 6.13, 9.36], [2.05, 6.13, 11.42], [0.0, 6.13, 11.42], [2.05, 4.09, 11.42], [0.0, 4.09, 13.48], [2.05, 6.13, 13.47], [2.05, 6.12, 15.55], [0.0, 6.13, 15.5], [2.05, 4.09, 15.49], [0.02, 4.06, 17.82], [2.04, 6.16, 17.43], [2.04, 10.22, 7.42], [0.0, 10.22, 7.36], [2.04, 8.17, 7.35], [4.09, 8.17, 9.32], [2.05, 10.22, 9.36], [2.05, 10.22, 11.42], [0.0, 10.22, 11.42], [2.05, 8.17, 11.42], [0.0, 8.17, 13.48], [2.05, 10.22, 13.46], [2.05, 10.22, 15.55], [0.0, 10.22, 15.5], [2.05, 8.17, 15.47], [0.01, 8.16, 17.72], [2.04, 10.22, 17.43], [2.04, 14.31, 7.42], [0.0, 14.31, 7.36], [2.04, 12.26, 7.35], [4.09, 12.26, 9.32], [2.05, 14.3, 9.36], [2.05, 14.3, 11.42], [0.0, 14.3, 11.42], [2.05, 12.26, 11.42], [4.09, 12.26, 13.48], [2.05, 14.31, 13.47], [2.05, 14.31, 15.55], [0.0, 14.31, 15.5], [2.05, 12.26, 15.47], [4.09, 12.27, 17.73], [2.04, 14.27, 17.43], [0.02, 3.65, 31.24], [2.07, 3.65, 29.62], [0.03, 2.02, 29.12], [2.07, 2.01, 27.51], [0.03, 3.64, 24.37], [2.08, 3.58, 22.76], [0.03, 2.01, 22.27], [2.08, 2.02, 20.58], [0.02, 6.92, 31.24], [2.07, 6.92, 29.62], [0.03, 5.29, 29.12], [2.07, 5.28, 27.51], [0.03, 6.88, 24.32], [2.07, 6.88, 22.75], [0.03, 5.21, 22.26], [2.07, 5.26, 20.6], [0.02, 10.19, 31.24], [2.07, 10.19, 29.62], [0.03, 8.56, 29.12], [2.07, 8.55, 27.51], [0.02, 10.2, 24.31], [2.07, 10.19, 22.74], [0.02, 8.53, 22.27], [2.06, 8.53, 20.62], [0.02, 13.46, 31.24], [2.07, 13.46, 29.62], [0.03, 11.83, 29.12], [2.07, 11.82, 27.51], [0.03, 13.5, 24.33], [2.07, 13.51, 22.75], [0.02, 11.86, 22.26], [2.06, 11.86, 20.62], [0.02, 0.38, 31.24], [2.07, 0.38, 29.62], [0.03, 15.1, 29.12], [2.07, 15.09, 27.51], [0.03, 0.39, 24.37], [2.08, 0.44, 22.77], [0.03, 15.18, 22.26], [2.07, 15.12, 20.6]], "largest_force_eV_per_A": 0.035}, "run_times": ["structure search with the learned potential PET-MAD and D3 (100 atoms): 239 s on 16 vCPUs (AMD EPYC).", "r²SCAN+rVV10 relaxation of a slab in our DFT code, 2 runs (40 to 100 atoms): 30 to 320 s each on 16 vCPUs (AMD EPYC, Intel Xeon).", "r²SCAN+rVV10 single point of a slab in our DFT code, 2 runs (40 to 100 atoms): 20 to 214 s each on 16 vCPUs (AMD EPYC, Intel Xeon).", "r²SCAN+rVV10 relaxation of a slab in our DFT code, 3 runs (60 to 100 atoms): 173 to 1,895 s each on 16 vCPUs (AMD EPYC, Intel Xeon).", "r²SCAN+rVV10 single point of a slab in our DFT code, 3 runs (60 to 100 atoms): 89 to 680 s each on 16 vCPUs (AMD EPYC, Intel Xeon)."]}